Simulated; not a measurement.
{"formula": "TlClO4", "space_group": "Pnma", "property": "elastic stiffness", "method": {"name": "r²SCAN, from the stresses under strains of about 1% with the atoms relaxed, at 0 K", "program": "dft", "known_error": "In our tests of r²SCAN on semiconductors and insulators without moments, the bulk modulus was typically 6% from the measured one (167 crystals), and the shear modulus 4%, mostly too high (57)."}, "notes": ["The constants are the independent ones, in Voigt's notation, with x along a and y in the plane of a and b.", "The first three moduli are a polycrystal's, as Hill's means of Reuss's and Voigt's bounds, and they give the sound speeds and the Debye temperature. The hydrostatic bulk modulus is a single crystal's, in the limit of zero pressure. The minimum conductivity is Cahill's estimate of what vibrations alone would carry in the same solid fully disordered, at high temperature, and isn't the crystal's.", "An elastically stable crystal can still have unstable vibrations.", "The values leave out spin–orbit coupling.", "The remaining notes are on the crystal's structure and ground state.", "The gap in r²SCAN is typically 20 to 30% too narrow, by our tests.", "With spin–orbit coupling a gap in r²SCAN is usually too narrow, so it needn't be nearer the real one than the gap without."], "caution": "The crystal's structure or ground state is in some doubt; see the notes after the results.", "values": {"bulk_modulus_GPa": 20.9, "shear_modulus_GPa": 6.2, "young_modulus_GPa": 16.9, "poisson_ratio": 0.37, "elastically_stable": true, "elastic_constants_GPa": {"C11": 28.6, "C12": 22.8, "C13": 12.1, "C22": 29.5, "C23": 13.1, "C33": 34.5, "C44": 3.7, "C55": 6.7, "C66": 9.7}, "density_g_per_cm3": 5.04, "hydrostatic_bulk_modulus_GPa": 20.8, "bulk_modulus_bounds_GPa": [20.8, 21.0], "shear_modulus_bounds_GPa": [5.4, 7.0], "universal_anisotropy_index": 1.5, "bulk_over_shear_modulus": 3.38, "young_moduli_along_x_y_z_GPa": [10.8, 10.9, 28.3], "linear_compressibilities_along_x_y_z_per_TPa": [17.4, 12.4, 18.2], "longitudinal_sound_speed_km_per_s": 2.4, "transverse_sound_speed_km_per_s": 1.11, "mean_sound_speed_km_per_s": 1.25, "debye_temperature_K": 145, "minimum_lattice_thermal_conductivity_W_per_m_K": 0.39}, "measured": ["Measured: bulk modulus 18 GPa.", "Measured: density 4.89 g/cm³ (288 to 298 K).", "Measured: density 4.959 g/cm³ (orthorhombic, 293 K).", "Measured: density 4.89 g/cm³ (orthorhombic)."], "structure": {"cell": {"a": 9.28, "b": 5.77, "c": 7.476}, "sites": [["Tl", "4c", 0.1782, 0.25, 0.1673], ["Cl", "4c", 0.0723, 0.25, 0.6901], ["O", "4c", 0.192, 0.25, 0.5652], ["O", "4c", 0.4369, 0.25, 0.9041], ["O", "8d", 0.0822, 0.045, 0.8035]], "relaxed_in": "r²SCAN", "starting_structure": "a calculated one from the Materials Cloud three-dimensional crystals database, as copied in the data set Massive Atomic Diversity"}, "ground_state": {"method": "r²SCAN", "program": "dft", "energy_above_hull_meV_per_atom": 104, "magnetic_order": "none"}, "notes_on_the_results": {"notes": ["The remaining notes are on the crystal's structure and ground state.", "Learned potentials relaxed some other structures of this formula and put them higher, and DFT didn't calculate them, so one may still be lower."]}, "run_times": {"this_property": ["r²SCAN relaxation in a fixed cell for the elastic constants, 7 runs (24 atoms, 54 k-points): from 9 s (1 step) to 24 s (6 steps) on 16 vCPUs (AMD EPYC), summing to 2.4 min."]}}